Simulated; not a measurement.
{"formula": "Cu2ZnSiSe4", "space_group": "I-4", "property": "elastic stiffness", "method": {"name": "r²SCAN, from the stresses under strains of about 1% with the atoms relaxed, at 0 K", "program": "dft", "known_error": "In our tests of r²SCAN on semiconductors and insulators without moments, the bulk modulus was typically 6% from the measured one (167 crystals), and the shear modulus 4%, mostly too high (57)."}, "notes": ["The constants are the independent ones, in Voigt's notation, with x along a and y in the plane of a and b.", "The first three moduli are a polycrystal's, as Hill's means of Reuss's and Voigt's bounds, and they give the sound speeds and the Debye temperature. The hydrostatic bulk modulus is a single crystal's, in the limit of zero pressure. The minimum conductivity is Cahill's estimate of what vibrations alone would carry in the same solid fully disordered, at high temperature, and isn't the crystal's.", "An elastically stable crystal can still have unstable vibrations.", "The remaining notes are on the crystal's structure and ground state.", "r²SCAN puts Cu's and Ag's filled d levels too high, so such a compound's gap is typically 0.6 to 1.1 eV too narrow, and can close."], "values": {"bulk_modulus_GPa": 71.3, "shear_modulus_GPa": 31.8, "young_modulus_GPa": 83.0, "poisson_ratio": 0.31, "elastically_stable": true, "elastic_constants_GPa": {"C11": 98.5, "C12": 55.9, "C13": 58.8, "C33": 97.7, "C44": 43.2, "C66": 42.9, "C16": -0.6}, "density_g_per_cm3": 5.27, "hydrostatic_bulk_modulus_GPa": 71.3, "bulk_modulus_bounds_GPa": [71.3, 71.3], "shear_modulus_bounds_GPa": [29.6, 33.9], "universal_anisotropy_index": 0.73, "bulk_over_shear_modulus": 2.24, "young_moduli_along_x_y_z_GPa": [56.4, 56.4, 52.9], "linear_compressibilities_along_x_y_z_per_TPa": [4.76, 4.76, 4.5], "longitudinal_sound_speed_km_per_s": 4.64, "transverse_sound_speed_km_per_s": 2.46, "mean_sound_speed_km_per_s": 2.74, "debye_temperature_K": 296, "minimum_lattice_thermal_conductivity_W_per_m_K": 0.7}, "measured": ["Measured on Cu2ZnSiSe4 (wurtz-stannite, Pmn21): density 5.242 g/cm³ (300 K, X-ray).", "Measured on Cu2ZnSiSe4 (orthorhombic wurtz-stannite, Pmn21): density 5.25 g/cm³ (calculated from X-ray cell)."], "structure": {"cell": {"a": 5.56, "c": 10.938}, "sites": [["Cu", "2a", 0, 0, 0], ["Cu", "2c", 0, 0.5, 0.25], ["Zn", "2b", 0, 0, 0.5], ["Si", "2d", 0, 0.5, 0.75], ["Se", "8g", 0.2368, 0.2553, 0.8709]], "relaxed_in": "r²SCAN", "starting_structure": "a calculated one from the Materials Project"}, "ground_state": {"method": "r²SCAN", "program": "dft", "energy_above_hull_meV_per_atom": 0, "magnetic_order": "none"}, "run_times": {"this_property": ["r²SCAN relaxation in a fixed cell for the elastic constants, 4 runs (8 atoms, 128 k-points): from 14 s (3 steps) to 31 s (5 steps) on 16 vCPUs (AMD EPYC), summing to 90 s.", "r²SCAN relaxation in a fixed cell for the elastic constants (8 atoms, 128 k-points, 1 step): 10 s on 4 vCPUs (AMD EPYC).", "Together these used 25 vCPU-minutes."]}}